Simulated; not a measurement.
{"formula": "In3PS3", "space_group": "Pmn2_1", "property": "band gap", "method": {"name": "HSE06, without phonons or spin–orbit coupling, but for the values that name the coupling", "program": "dft", "known_error": "In our tests on 150 semiconductors to which it gave 1 to 4 eV, HSE06 missed the measured gap by 0.3 eV on average, and was up to about 1 eV too narrow in ionic ones."}, "notes": ["Coordinates of k are in the reciprocal axes of the conventional cell."], "structure": {"cell": {"a": 4.019, "b": 16.034, "c": 5.698}, "sites": [["In", "2a", 0, 0.066, 0], ["In", "2a", 0, 0.5662, 0.013], ["In", "2a", 0, 0.7998, 0.0094], ["P", "2a", 0, 0.9324, 0.764], ["S", "2a", 0, 0.2002, 0.7792], ["S", "2a", 0, 0.4331, 0.7818], ["S", "2a", 0, 0.6824, 0.7483]], "relaxed_in": "r²SCAN+rVV10", "starting_structure": "a calculated one, made by putting other elements into a structure from the Materials Project or the Crystallography Open Database and relaxing it with the learned potential PET-OMat"}, "values": {"band_gap_eV": 1.78, "gap_type": "direct", "valence_top_at": "Γ", "conduction_bottom_at": "Γ", "least_direct_gap_eV": 1.78, "band_gap_with_spin_orbit_eV": 1.78}, "ground_state": {"method": "r²SCAN+rVV10", "program": "dft", "energy_above_hull_meV_per_atom": 59, "band_gap_eV": 1.16, "magnetic_order": "none"}, "notes_on_the_results": {"notes": ["The valence bands are as high at the zone-boundary point k = (0, 0.5, 0), to within 0.01 eV.", "Spin–orbit coupling doesn't change the gap in r²SCAN on this structure, and so is taken not to change HSE06's."]}, "run_times": {"this_property": ["HSE06 single point with band energies (14 atoms, 64 k-points, bands at 1 k-point): 25 s on 32 vCPUs (AMD EPYC).", "r²SCAN single point, 2 runs (14 atoms): 12 s (24 k-points) and 30 s (112 k-points) on 4 vCPUs (AMD EPYC).", "r²SCAN single point with band energies (14 atoms, 24 k-points, bands at 57 k-points): 18 s on 16 vCPUs (AMD EPYC).", "r²SCAN single point with band energies (14 atoms, 24 k-points, bands at 4 k-points): 13 s on 4 vCPUs (AMD EPYC).", "r²SCAN+SOC single point with band energies (14 atoms, 24 k-points, with a search for the band edges over many further k-points): 69 s on 16 vCPUs (AMD EPYC).", "Together these used 40 vCPU-minutes.", "Of these, the runs added for a study of the band edges with spin–orbit coupling (methods run: r²SCAN, r²SCAN+SOC) used 27 vCPU-minutes.", "A calculation may also rest on runs that weren't added for it."]}}